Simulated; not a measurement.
{"formula": "SiP2", "space_group": "Pbam", "property": "electronic permittivity and Born charges", "method": {"name": "HSE06 perturbation theory, with the ions held, on the structure from r²SCAN+rVV10", "program": "dft", "known_error": "In our tests of HSE06 on 19 crystals without moments, the electronic permittivity was typically 2% from the measured one, and at worst 35% too low."}, "notes": ["Those differ slightly, which adds to the error of any difference between the runs, and can by itself fail a check.", "The indices and the reflectance, at normal incidence, hold well below the gap and above the vibrations, and the polarisability is by Clausius and Mossotti's relation. A single permittivity is a mean over directions, and the single index and the reflectance follow from the mean electronic permittivity. The principal indices are listed lowest first, and the birefringence is their spread.", "Tensors have x along a and y in the plane of a and b, and a Born tensor is that of the atom at its site's listed position, with a row for each direction of the field. An element's sites are numbered in the structure's order.", "The structure's stability wasn't tested in HSE06.", "The remaining notes are on the crystal's structure and ground state.", "The gap in r²SCAN+rVV10 is typically 20 to 30% too narrow, by our tests."], "caution": "Some of these results are doubtful; see the notes after them.", "values": {"electronic_permittivity": 8.17, "refractive_index": 2.86, "principal_refractive_indices": [2.595, 2.849, 3.108], "birefringence": 0.513, "reflectance_below_the_gap": 0.232, "electronic_polarisability_Å3_per_formula_unit": 10.4, "electronic_permittivity_tensor": [[8.11, 0, 0], [0, 6.74, 0], [0, 0, 9.66]], "born_charges_e": [{"site": "Si1", "mean": 1.43, "tensor": [[1.85, 0.76, 0], [0.23, 0.51, 0], [0, 0, 1.94]]}, {"site": "Si2", "mean": 1.53, "tensor": [[1.7, -1.19, 0], [-0.61, 1.08, 0], [0, 0, 1.81]]}, {"site": "P1", "mean": -1.16, "tensor": [[-1.19, -0.77, 0], [-0.32, -0.59, 0], [0, 0, -1.69]]}, {"site": "P2", "mean": -0.2, "tensor": [[-0.63, 0.25, 0], [-0.07, 0.06, 0], [0, 0, -0.04]]}, {"site": "P3", "mean": -1.25, "tensor": [[-1.59, 0.16, 0], [0.22, -0.39, 0], [0, 0, -1.75]]}, {"site": "P4", "mean": -0.36, "tensor": [[-0.13, -0.07, 0], [0.05, -0.67, 0], [0, 0, -0.27]]}]}, "structure": {"cell": {"a": 9.917, "b": 14.535, "c": 3.439}, "sites": [["Si", "4g", 0.093, 0.1505, 0], ["Si", "4h", 0.1895, 0.7661, 0.5], ["P", "4g", 0.1709, 0.2959, 0], ["P", "4g", 0.2277, 0.5529, 0], ["P", "4h", 0.0422, 0.8849, 0.5], ["P", "4h", 0.1109, 0.6145, 0.5]], "relaxed_in": "r²SCAN+rVV10", "starting_structure": "a calculated one from the Materials Project"}, "ground_state": {"method": "r²SCAN+rVV10", "program": "dft", "energy_above_hull_meV_per_atom": 23, "magnetic_order": "none"}, "notes_on_the_results": {"notes": ["The field's k-mesh was a little too coarse. So HSE06's response is corrected by two thirds of the change that r²SCAN shows from that mesh to a converged one, since HSE06's electronic permittivity changed by about that share in our tests. Uncorrected, the mean electronic permittivity is 7.93.", "Light that passes straight through the layers has indices of 2.849 and 3.108, which differ by 0.259.", "Where the gap without exact exchange is narrow or closed, as it is here, HSE06's electronic permittivity can be far off.", "The remaining notes are on the crystal's structure and ground state.", "The crystal lies 23 meV per atom above another structure of this formula, a measured one (COD 8104412) in space group Pa-3, whose strongest bonds, judged by their lengths, form a three-dimensional network."]}, "run_times": {"this_property": ["HSE06 single point (24 atoms, 20 k-points): 27 s on 16 vCPUs (AMD EPYC).", "HSE06 DFPT permittivity and Born charges with their ground state (24 atoms, 20 k-points): 28 min on 32 vCPUs (AMD EPYC).", "r²SCAN DFPT permittivity and Born charges with their ground state (24 atoms, 20 k-points): 71 s on 16 vCPUs (AMD EPYC).", "r²SCAN DFPT permittivity and Born charges with their ground state (24 atoms, 60 k-points, further k-points of its own for the field's response): 94 s on 16 vCPUs (AMD EPYC).", "Together these used 16 vCPU-hours."]}}